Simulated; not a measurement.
{"formula": "CsPO2S", "space_group": "P-1", "property": "lattice thermal conductivity", "of": {"temperature_K": 600}, "method": {"name": "the phonons' Boltzmann equation with three-phonon, four-phonon and isotope scattering, and wave-like tunnelling between branches, on forces from r²SCAN+rVV10", "program": "The DFT code, phono3py 4.13 and FourPhonon 1.3, with our own scripts for the force constants", "known_error": "In our tests near 300 K, some in PBEsol, crystals that were too anharmonic for this method or had imaginary modes came out at 0.3 to 4 times the measured value."}, "notes": ["The crystal is taken as perfectly ordered, and any mixing of its elements on one kind of site, as in a solid solution, would usually lower the conductivity, and greatly if their masses differ widely.", "An element's sites are numbered in the order in which the structure lists them.", "Wavevectors q are in the reciprocal axes of the conventional cell.", "The remaining notes are on the crystal's structure and ground state.", "The gap in r²SCAN+rVV10 is typically 20 to 30% too narrow, by our tests."], "caution": "Some of these results are doubtful; see the notes after them.", "values": {"conductivity_W_per_m_K": null}, "structure": {"cell": {"a": 7.616, "b": 7.843, "c": 8.548, "alpha": 83.96, "beta": 65.77, "gamma": 76.32}, "sites": [["Cs", "2i", 0.1475, 0.168, 0.129], ["Cs", "2i", 0.3387, 0.6368, 0.3411], ["P", "2i", 0.2129, 0.197, 0.5832], ["P", "2i", 0.4232, 0.9065, 0.7322], ["O", "2i", 0.0845, 0.1873, 0.4945], ["O", "2i", 0.2425, 0.0073, 0.6792], ["O", "2i", 0.4369, 0.2001, 0.4456], ["O", "2i", 0.4799, 0.965, 0.2368], ["S", "2i", 0.1388, 0.3915, 0.7403], ["S", "2i", 0.3218, 0.7359, 0.9126]], "relaxed_in": "r²SCAN+rVV10", "starting_structure": "a calculated one from the Materials Project"}, "ground_state": {"method": "r²SCAN+rVV10", "program": "dft", "energy_above_hull_meV_per_atom": 15, "magnetic_order": "none"}, "notes_on_the_results": {"notes": ["The conductivity isn't settled, since the calculation gives its phonons a mean width of 15.1% of their frequencies, counting none as over 100%, which is too wide for the method, whose limit is 8%. That width may be the method's error, since the crystal has stiff bonds, with phonons up to 1236 cm⁻¹, and where such bonds swing, as in a molecular ion, this method can overstate four-phonon scattering. Without four-phonon scattering, whose calculated rates are unsure once they are so high, the mean width would be 6.8%. The fitted force constants give no imaginary phonon.", "The solution itself came to 0.44 W/(m K), as a mean over directions. That and the figures below may be far off, and count as no values. In our tests, crystals that were too anharmonic mostly came out at 0.4 to 0.9 times their measured conductivities, but CuI at 4 times. The force constants were fitted to the forces in 142 randomly displaced supercells, with Born charges found by perturbation theory with r²SCAN.", "By direction, the solution came to 0.50 W/(m K) along a, 0.40 along b and 0.46 along c, and its principal values are 0.38, 0.44 and 0.51. The lowest lies 37° from b.", "The heat capacity is 1.65 MJ/(m³ K). In displacements as large as classical thermal motion's, the cubic forces are 22% of the harmonic ones. The strongest bonds set that figure, which says little of a loosely held atom. Over all the modes, most of which carry little heat, the phonons' widths are on average 15.1% of their frequencies, and would be 6.8% without four-phonon scattering. Four-phonon collisions make 37% of the scattering of those that carry the heat.", "Half of the heat is carried by phonons below 22 cm⁻¹, and nine tenths below 424, in a spectrum that reaches 1236 and whose widest gap runs from 942 to 1190. Half is carried by free paths of over 3.8 nm, in modes that hold 0.48% of the heat capacity. Half is carried by phonons that are faster than 1.5 km/s, and half by those that live longer than 2.4 ps. These medians follow whichever modes still carry the heat, so more scattering can raise them.", "By frequency, in steps of 100 cm⁻¹ from zero, the shares of the heat are 87, 1, 0, 0, 3, 1 and 3%, with 5% above 700. By branch, counted from the lowest at each wavevector, the first 6 carry 26, 25, 21, 2, 2 and 2%, and the other 54 together 21%.", "These are the 8 modes with the largest shares of the heat on this mesh of 343 wavevectors, each with its number of equivalent wavevectors, its frequency, speed and lifetime, and their joint share: branch 3 at q = (1/7, 0, 0), ×2, 22 cm⁻¹, 3.1 km/s, 4.9 ps, 3.8%; branch 1 at q = (0, 0, 1/7), ×2, 4 cm⁻¹, 2.3 km/s, 7.9 ps, 3.0%; branch 3 at q = (0, 1/7, 0), ×2, 19 cm⁻¹, 3.0 km/s, 4.2 ps, 3.0%; branch 3 at q = (0, 0, 1/7), ×2, 19 cm⁻¹, 3.0 km/s, 3.9 ps, 2.7%; branch 2 at q = (0, 1/7, 0), ×2, 10 cm⁻¹, 1.8 km/s, 10 ps, 2.6%; branch 2 at q = (0, 0, 1/7), ×2, 11 cm⁻¹, 2.1 km/s, 7.8 ps, 2.5%; branch 3 at q = (1/7, 0, 1/7), ×2, 21 cm⁻¹, 2.9 km/s, 3.0 ps, 2.0%; branch 2 at q = (1/7, 0, 1/7), ×2, 13 cm⁻¹, 2.0 km/s, 5.6 ps, 1.9%. The modes nearest Γ also stand for the longer waves that the mesh misses, so their shares, and those of the lowest frequencies, depend on the mesh. The four-phonon rates are sampled at random, so the lifetime and share of a mode that is scattered mostly that way can be far off.", "It would be 21% higher without four-phonon scattering, the same with one isotope of each element, and the same by relaxation times. Tunnelling between modes gives 73% of it, or 0.32 W/(m K), which is left out of the shares of the heat above. Our own correction for the longest sound waves, which phono3py's mesh samples poorly, gives 5% of the conductivity. In grains of 100 nm, whose walls scatter every phonon, it is 0.44 W/(m K), or 100% as much. That includes 0.32 W/(m K) of tunnelling, which was calculated again with the walls' scattering added to the modes' widths. Of the heat in those grains, tunnelling aside, half is carried below 22 cm⁻¹ and nine tenths below 429, and the lowest three branches carry 70%. With tunnelling, the conductivity within such a grain is 0.49 W/(m K) along a, 0.40 along b and 0.45 along c. Tunnelling isn't calculated again for the mean values without four-phonon scattering and with one isotope of each element, but is held at 0.32 W/(m K).", "By the fitted force constants, the lowest optical mode at Γ is 34 cm⁻¹, with 85% of its kinetic energy on Cs (52% on Cs1 and 33% on Cs2); and the lowest mode of the waves that double the cell, at q = (1/2, 0, 0), is 19 cm⁻¹, moving the atoms mostly along c, with 60% of its kinetic energy on Cs (31% on Cs1 and 29% on Cs2), 14% on O, 13% on P and 13% on S. Under 40 cm⁻¹ the fit can be off by tens of cm⁻¹, and can hide a weak instability. A mode can be low because its atoms are heavy, so these shares needn't show which atom is held most loosely.", "At 600 K its phonons are strongly damped. Heat then also shifts their frequencies, which is left out, and can change the value by a third or more. The widths and the four-phonon share may be too high, and the conductivity too low, since the crystal has stiff bonds, with phonons up to 1236 cm⁻¹, and where such bonds swing, as in a molecular ion, this method can overstate four-phonon scattering.", "A separate calculation of its harmonic spectrum, by frozen waves, found no imaginary mode at its own wavevectors."]}, "run_times": {"this_property": ["Drawing of randomly displaced supercells: 3 s on 4 vCPUs (AMD EPYC).", "r²SCAN+rVV10 single point, 146 runs: from 7 s (80 atoms, 2 k-points) to 39 s (100 atoms, 6 k-points) on 16 vCPUs (AMD EPYC), summing to 32 min.", "r²SCAN DFPT permittivity and Born charges with their ground state (20 atoms, 3×3×3 k-mesh, further k-points of its own for the field's response): 20 s on 16 vCPUs (AMD EPYC).", "phono3py and FourPhonon, phonon Boltzmann transport with three-phonon scattering and randomly sampled four-phonon processes, after a fit of force constants to given forces (20 atoms, 343 three-phonon q-points): 18 min on 16 vCPUs (Intel Xeon).", "Together these used 14 vCPU-hours."]}}